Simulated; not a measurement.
{"formula": "FeSn4", "space_group": "I4/mmm", "property": "Bader charges", "method": {"name": "r²SCAN, with Bader's analysis of the density", "program": "our DFT code", "known_error": "In our tests on over 100 crystals, our DFT code's and VASP's mean charges of an element differed by 0.01 e in the median, and by about 0.3 e at most, in perchlorates, where our DFT code's match a calculation with all the electrons."}, "notes": ["A Bader charge is not an oxidation state: in a salt it's usually smaller, and in an alloy it also counts how the atoms share the space.", "Our own script averages the atoms' charges, and gives any maximum of the density on a bond between two like atoms of a non-metal or metalloid to those atoms.", "Electrons between the atoms, as in an electride, count as an atom's unless the density has a maximum there.", "The values leave out spin–orbit coupling.", "The remaining notes are on the crystal's structure and ground state.", "r²SCAN puts the magnetic metals Cr, Fe and Co too low in energy beside many of their compounds, so one that has been made can seem unstable, most of all where that element is among its competing phases. r²SCAN puts grey tin, the reference for Sn, about 0.1 eV per atom too far below white tin, the metal (against the real difference in Mehl et al., arXiv:2010.07168). So a metal's formation energy can be about 0.1 eV too high for each Sn atom, as our fit to measured intermetallics also finds, with a wide scatter. That changes its energy above the hull only where elemental Sn is a competing phase.", "r²SCAN can give a metal moments that are too large, or that the real one lacks, and can choose the wrong order."], "caution": "The crystal's structure or ground state is in some doubt; see the notes after the results.", "values": {"mean_charges_e": {"Fe": -0.05, "Sn": 0.01}, "mean_basin_volumes_Å3": {"Fe": 14.6, "Sn": 26.4}}, "structure": {"cell": {"a": 4.421, "c": 12.288}, "sites": [["Fe", "2a", 0, 0, 0], ["Sn", "8g", 0, 0.5, 0.1299]], "relaxed_in": "r²SCAN", "starting_structure": "a calculated one from the Alexandria database"}, "ground_state": {"method": "r²SCAN", "program": "our DFT code", "energy_above_hull_meV_per_atom": 153, "magnetic_order": "ferromagnetic", "kind_of_order_is_decided_in_this_method": false}, "notes_on_the_results": {"notes": ["The remaining notes are on the crystal's structure and ground state.", "The crystal's relaxation began in space group Ccce with 10 atoms in the primitive cell, and ended within 0.03 Å of the higher symmetry of space group I4/mmm.", "The magnetic order is undecided, since the lowest states are too close to rank with confidence."]}, "run_times": {"this_property": ["Our DFT code, r²SCAN single point with Bader charges (10 atoms, 360 k-points, spin-polarised): 41 s on 16 vCPUs (AMD EPYC)."]}}